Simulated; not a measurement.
{"formula": "NbNi8RhAl2", "space_group": "P4/mmm", "property": "magnetic moments under pressure", "method": {"name": "r²SCAN, from cells of slightly less and more volume with the shape and atoms relaxed, at 0 K", "program": "dft", "known_error": "In our tests of r²SCAN on three strongly magnetic metals, the net moment's fall with pressure was within 12% of the measured one in two of them, but three times too small in YFe₂, and in 29 crystals whose d ln m/d ln V was 1 or more, another meta-GGA found no magnetic order in half, and typically differed by a factor of two in the rest."}, "caution": "The crystal's structure or ground state is in some doubt; see the notes after the results.", "values": {"log_moment_slope_with_log_volume": 1.67, "hydrostatic_bulk_modulus_GPa": 214}, "structure": {"cell": {"a": 3.623, "c": 10.64}, "sites": [["Nb", "1a", 0, 0, 0], ["Ni", "2e", 0, 0.5, 0.5], ["Ni", "2h", 0.5, 0.5, 0.3404], ["Ni", "4i", 0, 0.5, 0.1792], ["Rh", "1c", 0.5, 0.5, 0], ["Al", "2g", 0, 0, 0.341]], "relaxed_in": "r²SCAN", "starting_structure": "a calculated one, made by putting other elements into a structure from the Materials Project or the Crystallography Open Database and relaxing it with the learned potential PET-OMat"}, "ground_state": {"method": "r²SCAN", "program": "dft", "energy_above_hull_meV_per_atom": 34, "magnetic_order": "ferromagnetic", "kind_of_order_is_decided_in_this_method": false}, "notes_on_the_results": {"notes": ["With 2% less and more volume (steps of 0.02 in ln V), and the shape and atoms relaxed, in the same magnetic order, the pressure changes by +4.47 and −4.07 GPa, which is a bulk modulus of 214 GPa. Each 1% of volume changes a by 0.30% and c by 0.40%.", "The integral of the spin density's size, which is 0.22 μB per atom, changes by −3.39% when squeezed and by +3.28% when stretched, so d ln m/d ln V is 1.67. The net moment changes by −0.035 and +0.031 μB per formula unit.", "The remaining notes are on the crystal's structure and ground state.", "The magnetic order is undecided, since the lowest states are too close to rank with confidence. DFT often gives a metal weak moments that the real one lacks, so this one's may not be real."]}, "run_times": {"this_property": ["r²SCAN relaxation in a fixed cell, 7 runs (12 atoms, 588 k-points, spin-polarised): from 21 s (1 step) to 66 s (3 steps) on 16 vCPUs, summing to 3.8 min."]}}